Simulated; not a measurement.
{"formula": "C14H12O3", "space_group": "P-1", "property": "band gap", "method": {"name": "HSE06, without phonons or spin–orbit coupling, but for the values that name the coupling", "program": "dft", "known_error": ""}, "notes": ["Coordinates of k are in the reciprocal axes of the conventional cell."], "caution": "The crystal's structure or ground state is in some doubt; see the notes after the results.", "structure": {"cell": {"a": 4.87, "b": 7.726, "c": 14.581, "alpha": 95.73, "beta": 94.38, "gamma": 101.87}, "sites": [["C", "2i", 0.0478, 0.2037, 0.387], ["C", "2i", 0.0944, 0.5193, 0.6384], ["C", "2i", 0.0823, 0.3888, 0.4057], ["C", "2i", 0.1709, 0.8887, 0.68], ["C", "2i", 0.2407, 0.113, 0.4371], ["C", "2i", 0.2265, 0.6356, 0.1472], ["C", "2i", 0.2649, 0.1293, 0.8629], ["C", "2i", 0.3095, 0.6132, 0.704], ["C", "2i", 0.3471, 0.7959, 0.725], ["C", "2i", 0.3045, 0.1957, 0.0361], ["C", "2i", 0.3321, 0.6568, 0.062], ["C", "2i", 0.3716, 0.1528, 0.7784], ["C", "2i", 0.3731, 0.7324, 0.2279], ["C", "2i", 0.4141, 0.2239, 0.9442], ["H", "2i", 0.0686, 0.3766, 0.621], ["H", "2i", 0.0285, 0.5433, 0.1515], ["H", "2i", 0.0641, 0.0386, 0.8646], ["H", "2i", 0.0802, 0.1975, 0.0337], ["H", "2i", 0.2193, 0.5793, -0.0007], ["H", "2i", 0.2517, 0.4599, 0.4565], ["H", "2i", 0.294, 0.7202, 0.2948], ["H", "2i", 0.3288, 0.0661, 0.0557], ["H", "2i", 0.4528, 0.5441, 0.7383], ["H", "2i", 0.4184, 0.2983, 0.0904], ["H", "2i", 0.4396, 0.8517, 0.4741], ["H", "2i", 0.5179, 0.869, 0.7748], ["O", "2i", 0.2128, 0.0691, 0.6973], ["O", "2i", 0.225, 0.9506, 0.4251], ["O", "2i", 0.4344, 0.2206, 0.4963]], "relaxed_in": "r²SCAN+rVV10", "starting_structure": "a measured one from the Crystallography Open Database"}, "values": {"band_gap_eV": 3.9, "gap_type": "indirect", "valence_top_at": "Γ", "conduction_bottom_at": "zone-boundary point k = (0, 0.5, 0)", "least_direct_gap_eV": 3.93, "least_direct_gap_at": "zone-boundary point k = (0, 0.5, 0)", "band_gap_with_spin_orbit_eV": 3.9}, "ground_state": {"method": "r²SCAN+rVV10", "program": "dft", "energy_above_hull_meV_per_atom": 186, "band_gap_eV": 3.11, "magnetic_order": "none"}, "notes_on_the_results": {"notes": ["Spin–orbit coupling doesn't change the gap in r²SCAN on this structure, and so is taken not to change HSE06's.", "The remaining notes are on the crystal's structure and ground state.", "Its volume ends 8% smaller and its cell's a ends 6% shorter than in the measured structure from which it began. The calculation leaves out thermal and zero-point expansion."]}, "run_times": {"this_property": ["HSE06 single point with band energies (58 atoms, 16 k-points, bands at 6 k-points): 19 s on 32 vCPUs (AMD EPYC).", "r²SCAN single point, 2 runs (58 atoms): 10 s (20 k-points) and 37 s (84 k-points) on 16 vCPUs (Intel Xeon).", "r²SCAN single point with band energies, 2 runs (58 atoms, 20 k-points): 17 s (bands at 29 k-points) and 33 s (bands at 77 k-points) on 16 vCPUs (Intel Xeon).", "r²SCAN+SOC single point with band energies (58 atoms, 20 k-points, with a search for the band edges over many further k-points): 19 s on 16 vCPUs (Intel Xeon).", "Together these used 41 vCPU-minutes.", "Of these, the runs added for a study of the band edges with spin–orbit coupling (methods run: r²SCAN, r²SCAN+SOC) used 31 vCPU-minutes.", "A calculation may also rest on runs that weren't added for it."]}}